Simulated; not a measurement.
{"formula": "SeI2Cl", "space_group": "P1", "property": "orbital make-up of the electronic states", "method": {"name": "r²SCAN+rVV10, with Löwdin's projections of the states", "program": "our DFT code", "known_error": "In our tests on 61 crystals, our DFT code and VASP agreed within 0.05 eV on a centre and 1 point on a share nine times in ten, but another choice of orbitals often changes a share by 10 to 60% of itself, and typically moves a centre by 0.1 eV, or by 0.3 for an early metal's d and 0.7 for a metal's p."}, "notes": ["Our DFT code projects the states on free atoms' orbitals, made orthogonal by Löwdin's method, and our own script averages over energy, so counts and shares are approximate.", "A shell's centre is the mean energy of the middle 80% of its filled states, over all its element's atoms, and its marks are the means around their 10% and 90% points. Its count includes its share of the bonds, so a formally empty shell has one too.", "Energies are from the valence-band top, and states are counted down to −17 eV. A shell may have gaps between its marks, so its centre is a mean and needn't be a level. Weight in a distant band can pull a mark far out, and the centre too.", "The shares of the highest filled and the lowest empty state are means over any states that are degenerate with them. Those within 0.3 eV can differ, since a flatter band nearby can outweigh that state.", "The rest of the states lies in shells that aren't named, such as most elements' outer s, or in no orbital, as between the atoms.", "These states are calculated without spin–orbit coupling, which would split I 5p and Se 4p.", "The remaining notes are on the crystal's structure and ground state.", "The gap of a halide in r²SCAN+rVV10 is typically 25 to 35% too narrow, by our tests.", "With spin–orbit coupling a gap in r²SCAN+rVV10 is usually too narrow, so it needn't be nearer the real one than the gap without."], "caution": "The crystal's structure or ground state is in some doubt; see the notes after the results.", "structure": {"cell": {"a": 6.32, "b": 5.882, "c": 9.121, "alpha": 76.21, "beta": 84.18, "gamma": 70.79}, "sites": [["Se", "1a", 0, 0, 0], ["Se", "1a", 0.3005, 0.6094, 1.0293], ["I", "1a", 0.2454, 0.0995, 0.3814], ["I", "1a", 0.3678, 0.5011, 0.7607], ["I", "1a", 0.53, 0.323, 0.4693], ["I", "1a", 0.648, 0.781, 1.0216], ["Cl", "1a", 0.002, 0.1083, 0.7497], ["Cl", "1a", 0.9914, 0.8651, 0.3004]], "relaxed_in": "r²SCAN+rVV10", "starting_structure": "a calculated one from the Alexandria database"}, "values": {"filled_shells": {"Se 4p": {"electrons_per_atom": 3.8, "centre_eV": null, "lower_mark_eV": null, "upper_mark_eV": -0.8}, "I 5p": {"electrons_per_atom": 4.9, "centre_eV": -1.85, "lower_mark_eV": -4.6, "upper_mark_eV": -0.4}, "Cl 3p": {"electrons_per_atom": 5.3, "centre_eV": -2.62, "lower_mark_eV": -5.2, "upper_mark_eV": -1.1}}, "shares_within_0.3_eV_of_the_valence_band_top_percent": {"I 5p": 78, "Se 4p": 11, "Cl 3p": 8, "the rest": 2}, "shares_within_0.3_eV_of_the_conduction_band_bottom_percent": {"Se 4p": 55, "I 5p": 30, "Cl 3p": 5, "the rest": 9}, "shares_of_the_highest_filled_state_percent": {"I 5p": 94, "Cl 3p": 3, "Se 4p": 2, "the rest": 1}, "shares_of_the_lowest_empty_state_percent": {"Se 4p": 64, "I 5p": 22, "Cl 3p": 5, "the rest": 10}}, "ground_state": {"method": "r²SCAN+rVV10", "program": "our DFT code", "energy_above_hull_meV_per_atom": 55, "magnetic_order": "none"}, "notes_on_the_results": {"notes": ["Part of Se 4p lies far down, among the s bands, which pull its lower mark down to −8.4 eV, and can pull its centre too, which comes out at −3.83 eV, so neither is given as a value.", "The remaining notes are on the crystal's structure and ground state.", "The crystal's relaxation moved far from the starting structure."]}, "run_times": {"this_property": ["Our DFT code, r²SCAN+rVV10 single point with density of states (8 atoms, 75 k-points, 700-point k-mesh for the density of states): 70 s on 16 vCPUs (AMD EPYC)."]}}